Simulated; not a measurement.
{"formula": "SrBiCuOSe2", "space_group": "P2_1/m", "property": "infrared spectrum", "method": {"name": "r²SCAN, from the harmonic vibrations at Γ and the Born charges", "program": "dft", "known_error": "In our tests of r²SCAN on 200 measured infrared and Raman lines of 41 crystals, half of the frequencies were within 1.6% and nine in ten within 7%, soft ones worst, but no intensity was compared with a measurement."}, "notes": ["By symmetry, the optical modes are 12Ag + 6Bg, seen in Raman spectra alone; and 5Au + 10Bu, seen in infrared spectra alone.", "Only a few kinds of bond are examined in naming a mode's motion, so it may also stretch others.", "The lines are at their harmonic, transverse frequencies. Stability away from Γ wasn't calculated. Intensities are areas, averaged over directions and for a mole of the formula as it's written. A relative one has the largest as 100, and is null where symmetry forbids the line. Brackets give the direction of the field that is absorbed. Only the main shares of the kinetic energy are given.", "The values leave out spin–orbit coupling.", "The remaining notes are on the crystal's structure and ground state.", "r²SCAN puts Cu's and Ag's filled d levels too high, so such a compound's gap is typically 0.6 to 1.1 eV too narrow, and can close.", "With spin–orbit coupling a gap in r²SCAN is usually too narrow, so it needn't be nearer the real one than the gap without."], "structure": {"cell": {"a": 7.664, "b": 4.055, "c": 9.259, "beta": 113.89}, "sites": [["Sr", "2e", 0.1496, 0.25, 0.4122], ["Bi", "2e", 0.6108, 0.25, 0.2031], ["Cu", "2e", 0.8705, 0.25, 0.9679], ["O", "2e", 0.8295, 0.25, 0.4267], ["Se", "2e", 0.131, 0.25, 0.8724], ["Se", "2e", 0.5878, 0.25, 0.71]], "relaxed_in": "r²SCAN", "starting_structure": "a calculated one from the Open Quantum Materials Database"}, "values": {"infrared_active_lines": 15, "strongest_line_cm-1": 528, "its_intensity_km_per_mol": 840, "total_intensity_km_per_mol": 2846, "highest_polar_longitudinal_frequency_cm-1": 580, "lines": [{"frequency_cm-1": 42, "symmetry": "Ag", "relative_intensity": null, "raman_active": true, "kinetic_energy": "Bi 48%, Se 34%"}, {"frequency_cm-1": 46, "symmetry": "Bg", "relative_intensity": null, "raman_active": true, "kinetic_energy": "Bi 80%", "motion": "shifts BiO groups"}, {"frequency_cm-1": 53, "symmetry": "Au (∥ b)", "relative_intensity": 14, "raman_active": false, "kinetic_energy": "Cu 44%, Bi 37%, Se 19%"}, {"frequency_cm-1": 61, "symmetry": "Ag", "relative_intensity": null, "raman_active": true, "kinetic_energy": "Cu 37%, Bi 31%, Se 29%"}, {"frequency_cm-1": 70, "symmetry": "Bu (⊥ b)", "relative_intensity": 3, "raman_active": false, "kinetic_energy": "Cu 38%, Bi 24%, Se 24%"}, {"frequency_cm-1": 70, "symmetry": "Bg", "relative_intensity": null, "raman_active": true, "kinetic_energy": "Cu 62%, Se 27%"}, {"frequency_cm-1": 79, "symmetry": "Au (∥ b)", "relative_intensity": 10, "raman_active": false, "kinetic_energy": "Sr 52%, Cu 21%, Bi 19%"}, {"frequency_cm-1": 80, "symmetry": "Bu (⊥ b)", "relative_intensity": 3, "raman_active": false, "kinetic_energy": "Cu 47%, Sr 37%"}, {"frequency_cm-1": 83, "symmetry": "Ag", "relative_intensity": null, "raman_active": true, "kinetic_energy": "Bi 63%", "motion": "shifts BiO groups"}, {"frequency_cm-1": 89, "symmetry": "Ag", "relative_intensity": null, "raman_active": true, "kinetic_energy": "Cu 73%, Se 20%"}, {"frequency_cm-1": 101, "symmetry": "Bu (⊥ b)", "relative_intensity": 13, "raman_active": false, "kinetic_energy": "Se 51%, Sr 22%, Cu 17%"}, {"frequency_cm-1": 101, "symmetry": "Au (∥ b)", "relative_intensity": 54, "raman_active": false, "kinetic_energy": "Se 58%, Sr 24%, Cu 17%"}, {"frequency_cm-1": 105, "symmetry": "Bg", "relative_intensity": null, "raman_active": true, "kinetic_energy": "Sr 85%"}, {"frequency_cm-1": 112, "symmetry": "Bu (⊥ b)", "relative_intensity": 6, "raman_active": false, "kinetic_energy": "Se 35%, Bi 29%, Cu 19%"}, {"frequency_cm-1": 114, "symmetry": "Ag", "relative_intensity": null, "raman_active": true, "kinetic_energy": "Sr 72%, Se 18%"}, {"frequency_cm-1": 122, "symmetry": "Bg", "relative_intensity": null, "raman_active": true, "kinetic_energy": "Se 77%"}, {"frequency_cm-1": 122, "symmetry": "Ag", "relative_intensity": null, "raman_active": true, "kinetic_energy": "Se 63%, Cu 31%", "motion": "stretches Cu–Se"}, {"frequency_cm-1": 134, "symmetry": "Bu (⊥ b)", "relative_intensity": 13, "raman_active": false, "kinetic_energy": "Se 40%, Sr 28%, Bi 16%", "motion": "stretches Cu–Se"}, {"frequency_cm-1": 138, "symmetry": "Ag", "relative_intensity": null, "raman_active": true, "kinetic_energy": "Se 67%, Cu 30%", "motion": "stretches Cu–Se"}, {"frequency_cm-1": 140, "symmetry": "Au (∥ b)", "relative_intensity": 0, "raman_active": false, "kinetic_energy": "Se 89%", "motion": "stretches Cu–Se"}, {"frequency_cm-1": 141, "symmetry": "Bu (⊥ b)", "relative_intensity": 20, "raman_active": false, "kinetic_energy": "Se 72%, Cu 16%", "motion": "stretches Cu–Se"}, {"frequency_cm-1": 145, "symmetry": "Bg", "relative_intensity": null, "raman_active": true, "kinetic_energy": "Se 73%, Cu 26%", "motion": "stretches Cu–Se"}, {"frequency_cm-1": 151, "symmetry": "Bu (⊥ b)", "relative_intensity": 15, "raman_active": false, "kinetic_energy": "Sr 37%, Se 27%, Bi 23%"}, {"frequency_cm-1": 154, "symmetry": "Ag", "relative_intensity": null, "raman_active": true, "kinetic_energy": "Sr 81%"}, {"frequency_cm-1": 166, "symmetry": "Ag", "relative_intensity": null, "raman_active": true, "kinetic_energy": "Se 59%, Bi 22%"}, {"frequency_cm-1": 172, "symmetry": "Bu (⊥ b)", "relative_intensity": 3, "raman_active": false, "kinetic_energy": "Se 77%"}, {"frequency_cm-1": 180, "symmetry": "Ag", "relative_intensity": null, "raman_active": true, "kinetic_energy": "Se 90%", "motion": "stretches Cu–Se"}, {"frequency_cm-1": 297, "symmetry": "Au (∥ b)", "relative_intensity": 42, "raman_active": false, "kinetic_energy": "O 92%", "motion": "turns BiO groups"}, {"frequency_cm-1": 300, "symmetry": "Ag", "relative_intensity": null, "raman_active": true, "kinetic_energy": "O 97%", "motion": "turns BiO groups"}, {"frequency_cm-1": 315, "symmetry": "Bg", "relative_intensity": null, "raman_active": true, "kinetic_energy": "O 96%", "motion": "turns BiO groups"}, {"frequency_cm-1": 319, "symmetry": "Bu (⊥ b)", "relative_intensity": 43, "raman_active": false, "kinetic_energy": "O 93%", "motion": "turns BiO groups"}, {"frequency_cm-1": 528, "symmetry": "Bu (⊥ b)", "relative_intensity": 100, "raman_active": false, "kinetic_energy": "O 95%", "motion": "stretches Bi–O"}, {"frequency_cm-1": 569, "symmetry": "Ag", "relative_intensity": null, "raman_active": true, "kinetic_energy": "O 95%", "motion": "stretches Bi–O"}]}, "ground_state": {"method": "r²SCAN", "program": "dft", "energy_above_hull_meV_per_atom": 3, "magnetic_order": "none"}, "notes_on_the_results": {"notes": ["The Born charges, as means over directions and each element's atoms, are 3.05 for Sr, 4.50 for Bi, 1.01 for Cu, −2.73 for O and −2.92 for Se. A line's dipole needn't follow from the mean Born charges, since their principal values run from 2.48 to 6.19 for Bi, from 0.68 to 1.28 for Cu, from −3.62 to −2.26 for O and from −4.09 to −1.34 for Se."]}, "run_times": {"this_property": ["r²SCAN DFPT Γ-point phonons, permittivity and Born charges with their ground state (12 atoms, 96 k-points, 300-point k-mesh for the density and further k-points of its own for the field's response): 2.5 min on 16 vCPUs (AMD EPYC)."]}}